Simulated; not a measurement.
{"defect": "F in place of O", "place": "9.5 Å from the electrode's outer plane at interface 1, in the amorphous HfO₂", "stack": "amorphous HfO₂ between W(110) electrodes with 6.2 more O per nm²", "series": ["F in place of O, in a stack of amorphous HfO₂ between W(110) electrodes with 6.2 more O per nm², by its depth", "Impurities in place of O in the middle of the oxide, in a stack of amorphous HfO₂ between W(110) electrodes with 6.2 more O per nm², by the element", "F in place of O in the middle of the oxide, for amorphous HfO₂ between electrodes, by the electrode"], "model": "The clean cell has 250 atoms and an area of 114 Å², with sides of 10.4 and 11.0 Å. It repeats the electrode and the oxide with no vacuum, so it's a shorted capacitor with two interfaces, whose outer planes of metal are 19.9 Å apart. The electrode is 5 atomic planes of bcc W(110). It has r²SCAN's lattice. The oxide has 7 O atoms beyond its formula for each interface. So thin a glass lies partly in layers along the electrodes. The learned potential PET-MAD melted the oxide and cooled it over 19 ps to its bulk's density, with springs that kept the electrode whole and the layers from mixing. r²SCAN took the lowest of 3 such stacks, tried 28 local disturbances on it (none of the last round lowered it by over 0.06 eV), and relaxed its atoms and period. It is one model, and a real interface has many structures. A barrier comes from a straight line through the oxide's inner potentials, extended towards the metal, though in a glass they can bend. ", "method": "Plane-wave PAW DFT, with waves that fade out about a cutoff of 510 eV and end at 561, a shifted 2×2×1 k-mesh and 0.2 eV of Gaussian smearing, extrapolated to none. The meta-GGA r²SCAN and the screened hybrid HSE06 each relaxed all the atoms, and the meta-GGA LAK is a single point on r²SCAN's structures. Each functional's last run had a search for lower electronic states, and a free spin unless a note says otherwise. A hybrid gives the oxide the widest gap of these, and is the least suited to the metal. The learned potential PET-MAD relaxed 13 starts at this site. r²SCAN relaxed 3 of the resulting forms, and then the lowest with its ions moved as for a higher and a lower charge. HSE06 began from r²SCAN's lowest, from any near rival of another charge, and with those moves if a level lay near the Fermi level. Before r²SCAN's lowest form was chosen, another learned potential relaxed 64 distortions of the best so far, which gave no new form to try. The lattice is the clean stack's. Every formation energy includes r²SCAN's step to a 4×4×1 mesh, which is −0.00 eV. The oxide's band edges are its bulk's in the same functional, lined up by the potential at its inner atoms. A glass's lie in the tails of its bands. The cell is neutral, so any charge on the defect comes from the electrodes, whose Fermi level sets it. Every value is for this cell's 8.8 × 10¹³ defects per cm², with no correction to a lone defect. Inside the oxide that density favours smaller charges, lowers a positive defect's levels and raises a negative one's. No value has vibrations or temperature.", "known_errors": "Against 10 measured barriers for electrons, in stacks with stoichiometric interfaces, HSE06 was 1.34 eV off on average (42% of their size), mostly too low. That failed our check, as it did no better between like cases than predicting no change. Against 8 measured barriers for electrons, in stacks with oxidised interfaces, HSE06 was 0.80 eV off on average (25% of their size), mostly too low. That failed our check, as it did no better between like cases than predicting no change. A defect's shift of the barrier had the measured sign in 9 of 9 cases in HSE06, as a median over sites, though 7 of those medians were under 0.1 eV. No formation energy or size of a shift was checked. Where this model's barriers differ from a real gate's, a defect inside the oxide can take another charge there, and its energy differs by about its charge times that. In r²SCAN, doubling the cell's area (at one k-point) lowered the formation energies of charged defects inside the oxide by 0.07 to 0.21 eV in HfO₂ (four cases, averaging 3.5% of their mean size) and by 0.4 to 0.5 eV in SiO₂ (three, 23%). It moved two in amorphous Al₂O₃ by −0.1 and +0.7 eV, the second of which had rebuilt the small cell's glass, and two at an interface by up to 0.06 eV. A harder search, from other random starts, agreed within 0.02 eV in 22 of 23 sampled cases, and lowered one O vacancy in a glass by 1.4 eV (23%). Both used only PET-MAD. Further starts from another learned potential lowered 5 of 50 cases by over 0.1 eV, by a median of 0.4 eV (19%) and up to 4.8, and the method says whether this case had those. No search annealed, so a lower form can still be missed, above all in a glass.", "notes": ["In HSE06 and r²SCAN the bonding also changed over 5 Å from the defect (12 bonds), which is particular to this model, and the bands' shifts include that dipole. Atoms there moved by up to 1.4 Å, so in another cell the energy could differ by half an eV or more."], "conventions": "A formation energy exchanges atoms with F₂ molecules and O₂ molecules. Edges and peaks count from the Fermi level, and the near atoms' places from the defect, with z rising through the oxide from interface 1 to 2. The barrier runs from the Fermi level to the oxide's conduction edge, and HSE06's is for its own relaxed stack. The bands' shift fades towards a far electrode because the two are shorted. A peak is one in the density of Kohn–Sham states on the oxide's atoms near the defect, between −5 and +2.8 eV, and isn't a charge transition level. An orbital of both spins that lay wholly on those atoms would count as two states. The defect's charge state counts from the clean site, and is inferred from the count of electrons, the spin and the electrode's gain of Bader electrons, where those agree. Other charge states are given if they were found within 0.7 eV in r²SCAN, or 0.35 in HSE06. The electrode's gain is a tenth to four fifths of the charge, since the oxide's polarisation offsets part of it, and its outer layer can take part.", "the_site_in_the_clean_stack_in_r²SCAN": [{"atom": "O161", "bonds_angstrom": ["Hf 2.10", "Hf 2.19", "Hf 2.20", "Hf 2.20"], "bader_charge": -1.39}], "inferred_charge_state": {"HSE06": "+1", "LAK": "+1", "r²SCAN": "+1"}, "agreement_of_the_functionals": {"formation_energy": "the same sign in all, with a spread of 0.24 eV, or 78% of its mean size"}, "relaxed_structure": {"HSE06": {"bonds_angstrom": {"F251": {"Hf156": 2.2, "Hf207": 2.2, "Hf137": 2.3}}, "new_bonds_between_host_atoms_angstrom": {"Hf95–O140": 2.24, "O99–Hf200": 2.21, "O100–Hf174": 2.27, "O115–Hf153": 2.43, "O119–Hf207": 2.28, "O132–Hf156": 2.11, "Hf135–O238": 2.48, "O149–Hf235": 2.38, "Hf151–O167": 2.26, "Hf151–O209": 2.36, "O152–Hf189": 2.63, "O182–Hf203": 2.11, "Hf189–O192": 2.17, "O195–Hf203": 2.19, "O214–Hf227": 2.71}, "broken_bonds_angstrom": {"W71–O140": 2.82, "O115–Hf151": 3.15, "O119–Hf235": 3.4, "Hf122–O192": 3.28, "Hf126–O195": 3.17, "O132–Hf151": 4.37, "O133–Hf227": 3.16, "O150–Hf153": 3.44, "Hf203–O216": 2.97}, "largest_move_of_a_host_atom_angstrom": {"within 5 Å": 1.34, "beyond": 1.35}, "near_atoms_angstrom": {"F251": [0.0, 0.0, 0.0], "Hf156": [-1.01, -1.95, -0.07], "Hf207": [0.87, 1.45, 1.41], "Hf137": [-0.17, 0.87, -2.12], "O88": [-0.09, 2.33, -0.63], "O91": [-1.26, -0.99, -1.91], "O201": [1.05, -2.27, -0.55], "O119": [2.14, -0.44, 1.51], "O150": [-1.31, 1.62, 1.75], "O158": [2.48, 1.03, -0.51], "O96": [-0.56, -2.06, 1.9], "O166": [-2.81, -0.67, 0.49], "Hf203": [2.71, -1.21, -0.33], "O216": [1.47, -0.2, -2.83], "O246": [0.27, 0.51, 3.29], "Hf126": [-3.2, 1.17, 1.33], "O190": [1.59, 3.31, 0.87]}}, "r²SCAN": {"bonds_angstrom": {"F251": {"Hf207": 2.2, "Hf156": 2.2, "Hf137": 2.29}}, "new_bonds_between_host_atoms_angstrom": {"W74–O110": 2.48, "Hf95–O140": 2.24, "O99–Hf200": 2.22, "O100–Hf174": 2.27, "O115–Hf153": 2.43, "O119–Hf186": 2.81, "O119–Hf207": 2.29, "Hf122–O142": 2.1, "O132–Hf156": 2.11, "Hf135–O238": 2.5, "O149–Hf235": 2.4, "Hf151–O167": 2.26, "Hf151–O209": 2.36, "O152–Hf189": 2.62, "O182–Hf203": 2.11, "Hf189–O192": 2.17, "O195–Hf203": 2.2, "O214–Hf227": 2.74}, "broken_bonds_angstrom": {"W71–O140": 2.8, "O115–Hf151": 3.14, "O119–Hf235": 3.39, "Hf122–O192": 3.27, "Hf126–O195": 3.18, "O132–Hf151": 4.35, "O133–Hf227": 3.12, "O150–Hf153": 3.41, "Hf203–O216": 2.92}, "largest_move_of_a_host_atom_angstrom": {"within 5 Å": 1.35, "beyond": 1.41}}}, "other_minima_without_the_electronic_search": {"r²SCAN": [{"eV_higher": 1.58, "bonded_to": "four Hf"}]}, "electrons": {"HSE06": {"oxide_edges_nearest_the_defect_in_the_clean_stack_eV": {"valence": -4.16}, "those_edges_as_the_layer_of_defects_shifts_them_eV": {"valence": -4.32, "conduction": 1.23}, "peaks_that_it_adds_in_that_gap": "none found", "bader_electrons_gained_by_the_electrode": 0.44, "bader_charges": {"F251": -0.82, "Hf156": 2.79, "Hf207": 2.8, "Hf137": 2.77}, "their_changes_from_the_clean_stack": {"Hf156": 0.0, "Hf207": 0.03, "Hf137": 0.02}, "spin_on_the_near_atoms_muB": 0.0, "shift_of_the_oxide's_bands_eV_by_distance_from_that_interface": {"4 Å": 0.01, "7 Å": 0.02, "10 Å": -0.16, "14 Å": -0.11, "16 Å": -0.05}}, "LAK": {"oxide_edges_nearest_the_defect_in_the_clean_stack_eV": {"valence": -3.52}, "those_edges_as_the_layer_of_defects_shifts_them_eV": {"valence": -3.62, "conduction": 0.97}, "peaks_that_it_adds_in_that_gap": "none found", "bader_electrons_gained_by_the_electrode": 0.43, "bader_charges": {"F251": -0.82, "Hf207": 2.79, "Hf156": 2.79, "Hf137": 2.76}, "their_changes_from_the_clean_stack": {"Hf207": 0.03, "Hf156": 0.0, "Hf137": 0.01}, "spin_on_the_near_atoms_muB": 0.0, "shift_of_the_oxide's_bands_eV_by_distance_from_that_interface": {"4 Å": 0.01, "7 Å": 0.05, "10 Å": -0.09, "14 Å": -0.08, "16 Å": -0.04}}, "r²SCAN": {"oxide_edges_nearest_the_defect_in_the_clean_stack_eV": {"valence": -3.4}, "those_edges_as_the_layer_of_defects_shifts_them_eV": {"valence": -3.51, "conduction": 0.94}, "peaks_that_it_adds_in_that_gap": "none found", "bader_electrons_gained_by_the_electrode": 0.4, "bader_charges": {"F251": -0.81, "Hf207": 2.75, "Hf156": 2.74, "Hf137": 2.71}, "their_changes_from_the_clean_stack": {"Hf207": 0.03, "Hf156": 0.0, "Hf137": 0.02}, "spin_on_the_near_atoms_muB": 0.0, "shift_of_the_oxide's_bands_eV_by_distance_from_that_interface": {"4 Å": 0.0, "7 Å": 0.04, "10 Å": -0.09, "14 Å": -0.08, "16 Å": -0.04}}}, "run_times": ["search of the defect's forms with the learned potential PET-MAD (250 atoms): 295 s on 16 vCPUs (AMD EPYC).", "relaxation with r²SCAN (250 atoms): 175 s on 16 vCPUs (AMD EPYC).", "single point with r²SCAN, 3 runs (250 atoms): 482 to 1,066 s each on 32 vCPUs (AMD EPYC).", "relaxation with r²SCAN, 5 runs (250 atoms): 614 to 2,093 s each on 32 vCPUs (AMD EPYC, AMD EPYC 9755, Intel Xeon).", "relaxations with a learned potential, and not DFT (250 atoms): 16 s on one shared H100.", "single point with r²SCAN (250 atoms): 19 s on one H100.", "relaxation with r²SCAN (250 atoms): 23 s on one H100.", "single point with HSE06, 2 runs (250 atoms): 222 to 262 s each on one H100.", "relaxation with HSE06 (250 atoms): 52 s on one H200.", "single point with HSE06 (250 atoms): 226 s on one H200.", "relaxation with HSE06, 2 runs (250 atoms): 45 to 81 s each on one H100.", "single point with LAK (250 atoms): 974 s on 32 vCPUs (AMD EPYC).", "single point with LAK (250 atoms): 100 s on one H100."]}